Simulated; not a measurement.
{"formula": "Ba3Sr2CaS6", "space_group": "C2/m", "property": "band gap", "method": {"name": "HSE06, without phonons or spin–orbit coupling, but for the values that name the coupling", "program": "dft", "known_error": "In our tests on 150 semiconductors to which it gave 1 to 4 eV, HSE06 missed the measured gap by 0.3 eV on average, and was up to about 1 eV too narrow in ionic ones."}, "notes": ["Coordinates of k are in the reciprocal axes of the conventional cell."], "values": {"band_gap_eV": 3.14, "gap_type": "indirect", "valence_top_at": "Γ", "conduction_bottom_at": "zone-boundary point k = (0.5, 0.5, −0.5)", "least_direct_gap_eV": 3.5, "least_direct_gap_at": "zone-boundary point k = (0, 1, 0)", "band_gap_with_spin_orbit_eV": 3.11}, "structure": {"cell": {"a": 7.521, "b": 13.022, "c": 7.551, "beta": 109.41}, "sites": [["Ba", "2a", 0, 0, 0], ["Ba", "4g", 0, 0.3325, 0], ["Sr", "4h", 0, 0.1666, 0.5], ["Ca", "2d", 0, 0.5, 0.5], ["S", "4i", 0.2517, 0, 0.7317], ["S", "8j", 0.2397, 0.3373, 0.731]], "relaxed_in": "r²SCAN+rVV10", "starting_structure": "a calculated one from the Alexandria database"}, "ground_state": {"method": "r²SCAN+rVV10", "program": "dft", "energy_above_hull_meV_per_atom": 30, "band_gap_eV": 2.53, "magnetic_order": "none"}, "notes_on_the_results": {"notes": ["The gap with spin–orbit coupling is HSE06's, less the 0.03 eV that the coupling takes from the gap in r²SCAN on this structure."]}, "run_times": {"this_property": ["HSE06 single point with band energies, 2 runs (12 atoms, 3×3×3 k-mesh): 21 s (bands at 1 k-point) and 22 s (bands at 4 k-points) on 16 vCPUs (AMD EPYC).", "r²SCAN single point, 2 runs (12 atoms): 10 s (3×3×3 k-mesh) and 22 s (5×5×5 k-mesh) on 4 vCPUs (AMD EPYC).", "r²SCAN single point with band energies (12 atoms, 3×3×3 k-mesh, bands at 77 k-points): 10 s on 16 vCPUs (AMD EPYC).", "r²SCAN single point with band energies (12 atoms, 3×3×3 k-mesh, bands at 18 k-points): 14 s on 4 vCPUs (AMD EPYC).", "r²SCAN+SOC single point with band energies (12 atoms, 3×3×3 k-mesh, with a search for the band edges over many further k-points): 18 s on 16 vCPUs (AMD EPYC).", "Together these used 22 vCPU-minutes.", "Of these, the runs added for a study of the band edges with spin–orbit coupling (methods run: r²SCAN, r²SCAN+SOC) used 11 vCPU-minutes.", "A calculation may also rest on runs that weren't added for it."]}}